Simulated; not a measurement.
{"formula": "Sc3O2N", "space_group": "Immm", "property": "electric field gradients and quadrupole couplings", "method": {"name": "r²SCAN", "program": "dft", "known_error": "In our tests on 74 crystals, 83 quadrupole couplings of various elements lay typically 10% from the measured ones, and within 25% four times in five, though small ones can be far off."}, "notes": ["The gradients are for atoms at rest. Vzz is the tensor's principal value of largest size. A coupling is the size of eQVzz/h, for the isotope's tabulated quadrupole moment Q (Stone, IAEA, INDC(NDS)-0833, 2021). A site's number counts its element's sites in the structure's order."], "caution": "Some of these results are doubtful; see the notes after them.", "values": {"sites": {"Sc1": {"Vzz_1e21_V_per_m2": -5.2, "asymmetry": 0.0, "Vzz_axis": "along b (towards a neighbouring N)", "isotope": "45Sc", "quadrupole_coupling_size_MHz": 27.6, "highest_NQR_line_MHz": 5.92}, "Sc2": {"Vzz_1e21_V_per_m2": 2.28, "asymmetry": 0.22, "Vzz_axis": "along b (towards a neighbouring O)", "isotope": "45Sc", "quadrupole_coupling_size_MHz": 12.1, "highest_NQR_line_MHz": 2.59}, "O": {"Vzz_1e21_V_per_m2": -0.35, "asymmetry": 0.53, "isotope": "17O", "quadrupole_coupling_size_MHz": 0.215, "highest_NQR_line_MHz": 0.061}, "N": {"Vzz_1e21_V_per_m2": 0.61, "asymmetry": 0.72, "isotope": "14N", "quadrupole_coupling_size_MHz": 0.301, "highest_NQR_line_MHz": 0.28}}}, "structure": {"cell": {"a": 3.151, "b": 4.453, "c": 9.493}, "sites": [["Sc", "2a", 0, 0, 0], ["Sc", "4i", 0, 0, 0.3407], ["O", "4j", 0.5, 0, 0.1677], ["N", "2d", 0.5, 0, 0.5]], "relaxed_in": "r²SCAN", "starting_structure": "a calculated one from the Alexandria database"}, "ground_state": {"method": "r²SCAN", "program": "dft", "energy_above_hull_meV_per_atom": 17, "magnetic_order": "none"}, "notes_on_the_results": {"notes": ["At O and N, a coarser mesh of k-points may change the gradient by up to a quarter, or by 0.04 × 10²¹ V/m² where it is small."]}, "run_times": {"this_property": ["r²SCAN single point with electric field gradients (6 atoms, 6,000 k-points): 10 s on 16 vCPUs (AMD EPYC).", "r²SCAN single point with electric field gradients (6 atoms, 2,880 k-points): 20 s on 4 vCPUs (AMD EPYC).", "Together these used 4.0 vCPU-minutes."]}}